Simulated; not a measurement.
{"formula": "Ba4N2HI", "space_group": "R-3m", "property": "refractive index and optical absorption", "method": {"name": "r²SCAN+rVV10 by independent particles, moved to HSE06's gap, without excitons, local fields, phonons or spin–orbit coupling", "program": "dft", "known_error": "In our tests on 54 crystals with direct gaps over 1.2 eV, it missed the refractive index measured below the gap by 3% on average, while Abbe numbers were about a quarter too high, and absorption near the edge was often only half the measured."}, "notes": ["If p, d or f levels of I form a band edge, spin–orbit coupling mixes them, which can brighten a weak or forbidden transition, though not one that parity forbids, and can shrink the spread between polarisations.", "The onsets share the error of HSE06's gap. In our tests on 150 semiconductors to which it gave 1 to 4 eV, HSE06 missed the measured gap by 0.3 eV on average, and was up to about 1 eV too narrow in ionic ones.", "Coordinates of k are in the reciprocal axes of the conventional cell.", "The remaining notes are on the crystal's structure and ground state.", "The gap in r²SCAN+rVV10 is typically 20 to 30% too narrow, by our tests."], "caution": "Some of these results are doubtful; see the notes after them.", "values": {"refractive_index_at_long_wavelengths": 2.35, "electronic_permittivity": 5.53, "refractive_index_at_589_nm": 2.63, "refractive_index_at_589_nm_by_polarisation": {"across c": 2.61, "along c": 2.66}, "birefringence_at_long_wavelengths": 0.015, "birefringence_at_589_nm": 0.045, "abbe_number": null, "onset_of_direct_absorption_at_1_per_μm_eV": 2.29, "onset_above_band_gap_eV": 0.33, "onset_of_direct_absorption_at_10_per_μm_eV": 2.85, "direct_absorption_at_589_nm_per_μm": 0.28, "efficiency_of_an_ideal_solar_cell_0.5_μm_thick_by_direct_absorption_percent": 15.3}, "structure": {"cell": {"a": 4.089, "c": 45.3}, "sites": [["Ba", "6c", 0, 0, 0.1063], ["Ba", "6c", 0, 0, 0.3748], ["N", "6c", 0, 0, 0.2593], ["H", "3a", 0, 0, 0], ["I", "3b", 0, 0, 0.5]], "relaxed_in": "r²SCAN+rVV10", "starting_structure": "a calculated one, made by putting other elements into a structure from the Materials Project or the Crystallography Open Database and relaxing it with the learned potential PET-OMat"}, "ground_state": {"method": "r²SCAN+rVV10", "program": "dft", "energy_above_hull_meV_per_atom": 16, "magnetic_order": "none"}, "notes_on_the_results": {"notes": ["Every transition is moved up by 0.67 eV, which makes the least direct gap 2.01 eV, as in HSE06. The band gap in HSE06 is 1.96 eV, and without phonons nothing is absorbed between the two.", "The transition across r²SCAN+rVV10's least direct gap, at a point near k = (0, 0.47, 0.5), is forbidden or nearly so: its Kane energy 2|p|²/m is under 0.01 eV. No transition at that point up to 3.0 eV higher has a mean Kane energy of 1 eV.", "Some polarisation reaches 1 per μm at 2.19 eV, and at 2.34 eV all of them do, a spread of 0.15 eV. By axis, it is first reached at 2.34 eV across c and 2.19 eV along c.", "Up to 9 eV, the mean ε₂, smoothed by 0.1 eV, has peaks of 6.0 at 3.3 eV, 5.6 at 4.7 eV and 5.4 at 7.7 eV.", "Light of 589 nm lies above the direct gap, so the index there is the real part of a complex one, which we haven't tested and which can change fast with the wavelength. The mean index rises by 0.3029 from 656 to 486 nm, for an Abbe number of 5.4, which doesn't count, since the crystal absorbs at or near those wavelengths.", "Sunlight (AM1.5G) offers 15.6 mA/cm² above the band gap of 1.96 eV, of which a film 500 nm thick on a mirror, with no reflection at its front, absorbs 10.1 by direct transitions. With only the radiative loss of a perfect absorber with that gap, a film's efficiency would be 15.3%."]}, "run_times": {"this_property": ["HSE06 single point with band energies (8 atoms, 100 k-points, bands at 3 k-points): 37 s on 16 vCPUs (Intel Xeon).", "r²SCAN+rVV10 single point with independent-particle optics (8 atoms, 100 k-points, 94 bands, k·p interpolation between the k-points): 16 s on 4 vCPUs (AMD EPYC).", "r²SCAN+rVV10 single point with independent-particle optics (8 atoms, 100 k-points, 1 k-point for the optics, 33 empty bands): 11 s on 4 vCPUs (AMD EPYC).", "Together these used 12 vCPU-minutes."]}}